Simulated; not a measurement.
{"formula": "Bi4O5F2", "space_group": "P-1", "property": "orbital make-up of the electronic states", "method": {"name": "r²SCAN, with Löwdin's projections of the states", "program": "our DFT code", "known_error": "In our tests on 61 crystals, our DFT code and VASP agreed within 0.05 eV on a centre and 1 point on a share nine times in ten, but another choice of orbitals often changes a share by 10 to 60% of itself, and typically moves a centre by 0.1 eV, or by 0.3 for an early metal's d and 0.7 for a metal's p."}, "notes": ["Our DFT code projects the states on free atoms' orbitals, made orthogonal by Löwdin's method, and our own script averages over energy, so counts and shares are approximate.", "A shell's centre is the mean energy of the middle 80% of its filled states, over all its element's atoms, and its marks are the means around their 10% and 90% points. Its count includes its share of the bonds, so a formally empty shell has one too.", "What a shell has below the lowest energy that is counted, as in the 2s bands of N, O and F, is left out, so its count can be short.", "Energies are from the valence-band top, and states are counted down to −12 eV, or −17 for Bi 6s. A shell may have gaps between its marks, so its centre is a mean and needn't be a level. Weight in a distant band can pull a mark far out, and the centre too.", "The shares of the highest filled and the lowest empty state are means over any states that are degenerate with them. Those within 0.3 eV can differ, since a flatter band nearby can outweigh that state.", "The rest of the states lies in shells that aren't named, such as most elements' outer s, or in no orbital, as between the atoms.", "These states are calculated without spin–orbit coupling, which would split Bi 6p.", "The remaining notes are on the crystal's structure and ground state.", "With spin–orbit coupling a gap in r²SCAN is usually too narrow, so it needn't be nearer the real one than the gap without."], "caution": "The crystal's structure or ground state is in some doubt; see the notes after the results.", "structure": {"cell": {"a": 5.459, "b": 5.768, "c": 7.121, "alpha": 109.94, "beta": 104.94, "gamma": 100.95}, "sites": [["Bi", "2i", 0.0893, 0.8445, 0.2367], ["Bi", "2i", 0.4618, 0.5796, 0.7796], ["O", "1a", 0, 0, 0], ["O", "2i", 0.2386, 0.191, 0.6328], ["O", "2i", 0.2495, 0.5142, 0.0063], ["F", "2i", 0.2629, 0.5419, 0.4017]], "relaxed_in": "r²SCAN", "starting_structure": "a calculated one from the Alexandria database"}, "values": {"filled_shells": {"Bi 6s": {"electrons_per_atom": 1.7, "centre_eV": -8.56, "lower_mark_eV": -10.4, "upper_mark_eV": -1.6}, "Bi 6p": {"electrons_per_atom": 1.3, "centre_eV": -3.74, "lower_mark_eV": -5.5, "upper_mark_eV": -1.5}, "O 2p": {"electrons_per_atom": 5.0, "centre_eV": -2.58, "lower_mark_eV": -6.0, "upper_mark_eV": -1.0}, "F 2p": {"electrons_per_atom": 5.6, "centre_eV": -4.28, "lower_mark_eV": -5.7, "upper_mark_eV": -2.7}}, "shares_within_0.3_eV_of_the_valence_band_top_percent": {"O 2p": 71, "Bi 6s": 17, "Bi 6p": 8, "F 2p": 3, "the rest": 2}, "shares_within_0.3_eV_of_the_conduction_band_bottom_percent": {"Bi 6p": 69, "O 2p": 11, "Bi 6s": 4, "F 2p": 3, "the rest": 14}, "shares_of_the_highest_filled_state_percent": {"O 2p": 74, "Bi 6s": 17, "Bi 6p": 5, "F 2p": 2, "the rest": 2}, "shares_of_the_lowest_empty_state_percent": {"Bi 6p": 65, "O 2p": 14, "Bi 6s": 4, "F 2p": 3, "the rest": 14}}, "ground_state": {"method": "r²SCAN", "program": "our DFT code", "energy_above_hull_meV_per_atom": 95, "magnetic_order": "none"}, "notes_on_the_results": {"notes": ["The remaining notes are on the crystal's structure and ground state.", "Another structure of this formula, one from the Materials Project in space group P2_1, lies 73 meV per atom below the crystal.", "Without spin–orbit coupling, a wide gap in r²SCAN of an oxide of Bi is typically within about 10% of the measured edge of absorption."]}, "run_times": {"this_property": ["Our DFT code, r²SCAN single point with density of states (11 atoms, 100 k-points, 1,089-point k-mesh for the density of states): 21 s on 16 vCPUs (AMD EPYC)."]}}